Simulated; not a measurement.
{"formula": "Sc3Ru2RhGa3", "space_group": "P-62m", "property": "optical response and colour of a metal", "method": {"name": "r²SCAN", "program": "dft", "known_error": "In our tests on 21 metals, its reflectance near 633 nm missed the measured one by 4 percentage points in the median, but by 19 to 28 in copper, TiN and AuAl₂, and in an earlier test by 38 in VN."}, "notes": ["The spectrum is that of independent particles, without local fields or spin–orbit coupling. The free electrons' damping isn't calculated, but taken as 0.1 eV. The transitions between bands are smeared by 0.1 eV, and their lifetimes, which would smooth peaks and dips, are left out.", "A reflectance is a flat surface's at normal incidence, and the colour is that of its mirror reflection in daylight. They and ε are means over polarisations. The film is free-standing and has that mean ε, and the sunlight is AM1.5G. The sphere is far smaller than the wavelength, and a value for a range is a mean over photon energy. The dip is the lowest clear local minimum from 390 to 750 nm, and its place is only rough.", "The lowest plasmon is taken as the first energy at which ε₁ rises through zero with an ε₂ under 2, or under 5 if that zero is sharp. The strongest peak of energy loss can lie far higher. Over 8 eV ε₁ often grazes zero, so the plasmon can be many eV wide, and another zero could have counted. Its energy hasn't been tested against measurement."], "values": {"unscreened_plasma_energy_of_free_electrons_eV": 3.19, "polarisation_of_plasmon_and_onset": "none, as they are those of the mean ε", "lowest_plasmon_eV": 14.89, "interband_onset_eV": null, "reflectance_percent": {"450 nm": 52, "550 nm": 49, "633 nm": 48, "650 nm": 50}, "permittivity_at_633_nm": {"ε1": 1.4, "ε2": 16}, "dip_in_reflectance": {"wavelength_nm": 510, "reflectance_percent": 47}, "interband_ε2": {"0.5 eV": 82, "0.75 eV": 70, "1 eV": 41, "1.25 eV": 27, "1.5 eV": 19, "2 eV": 16, "3 eV": 15, "5 eV": 11}, "colour_CIELAB": {"L*": 75, "a*": 1, "b*": -2, "C*": 2}, "sunlight_absorbed_by_an_opaque_piece_percent": 42, "daylight_through_a_10_nm_film_percent": 26, "width_of_hyperbolic_range_eV": 0.0, "absorption_of_a_small_sphere_in_water_um2_per_um3": {"400 to 700 nm": 14, "700 to 1350 nm": 6.0}, "mean_interband_ε2_from_800_to_2500_nm": 47}, "structure": {"cell": {"a": 7.185, "c": 3.328}, "sites": [["Sc", "3f", 0.3916, 0, 0], ["Ru", "2d", "1/3", "2/3", 0.5], ["Rh", "1a", 0, 0, 0], ["Ga", "3g", 0.7237, 0, 0.5]], "relaxed_in": "r²SCAN", "starting_structure": "a calculated one from the Open Quantum Materials Database"}, "ground_state": {"method": "r²SCAN", "program": "dft", "energy_above_hull_meV_per_atom": 68, "magnetic_order": "none"}, "notes_on_the_results": {"notes": ["The mean ε₁ first rises through zero at 1.88 eV, but with an ε₂ of 17 that is too damped to count as a plasmon. The lowest zero that is sharp, or has little loss, is the plasmon at 14.89 eV.", "The mean ε₂ of the transitions between bands is already over 1 at 0.3 eV, the lowest energy that is looked at, so no onset is given. A clear window, in which it stays under 1 just above the plasmon, is looked for only where the plasmon lies under 5 eV.", "At 633 nm, depending on the polarisation, it reflects 49% across c and 47% along c, a contrast of 2 points.", "The absorption of a small sphere of it in water has no strong, clear peak between 0.5 and 5 eV, but rises to 51 μm² per μm³ by 5 eV. The sphere's plasmon needs ε₁ near −3.5 and a small ε₂.", "From 2.67 eV to 3.26 eV, ε₁ is negative for one polarisation and positive for another, and that is the widest of several such stretches. But to count as hyperbolic it has to be larger in size than ε₂ in both, and no such range is 0.05 eV wide. Within that stretch it comes nearest at 2.76 eV, where ε is −1.8 + 18i across c and 3.1 + 16i along c."]}, "run_times": {"this_property": ["r²SCAN single point with independent-particle optics (9 atoms, 468 k-points, 137 bands, k·p interpolation between the k-points): 91 s on 4 vCPUs (AMD EPYC)."]}}